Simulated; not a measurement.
{"formula": "Rb3Na2CuF9", "space_group": "P-3m1", "property": "Bader charges", "method": {"name": "r²SCAN, with Bader's analysis of the density", "program": "our DFT code", "known_error": "In our tests on over 100 crystals, our DFT code's and VASP's mean charges of an element differed by 0.01 e in the median, and by about 0.3 e at most, in perchlorates, where our DFT code's match a calculation with all the electrons."}, "notes": ["Sites are numbered by element in the order of the structure's list, and are given only where an element's atoms differ by 0.05 e or more.", "A Bader charge is not an oxidation state: in a salt it's usually smaller, and in an alloy it also counts how the atoms share the space.", "Our own script averages the atoms' charges, and gives any maximum of the density on a bond between two like atoms of a non-metal or metalloid to those atoms.", "Electrons between the atoms, as in an electride, count as an atom's unless the density has a maximum there.", "The remaining notes are on the crystal's structure and ground state.", "Without a U, r²SCAN can turn an insulating oxide or halide with moments into a metal.", "r²SCAN can give a metal moments that are too large, or that the real one lacks, and can choose the wrong order."], "values": {"mean_charges_e": {"Rb": 0.91, "Na": 0.9, "Cu": 1.77, "F": -0.7}, "charges_of_unlike_sites_e": {"F1": -0.65, "F2": -0.72}, "mean_basin_volumes_Å3": {"Rb": 23.8, "Na": 7.5, "Cu": 6.8, "F": 14.9}}, "structure": {"cell": {"a": 5.916, "c": 7.499}, "sites": [["Rb", "1a", 0, 0, 0], ["Rb", "2d", "1/3", "2/3", 0.3227], ["Na", "2d", "1/3", "2/3", 0.8106], ["Cu", "1b", 0, 0, 0.5], ["F", "3e", 0.5, 0, 0], ["F", "6i", 0.1503, 0.8497, 0.6442]], "relaxed_in": "r²SCAN", "starting_structure": "a calculated one from the Alexandria database"}, "ground_state": {"method": "r²SCAN", "program": "our DFT code", "energy_above_hull_meV_per_atom": 34, "magnetic_order": "ferromagnetic"}, "notes_on_the_results": {"notes": ["The remaining notes are on the crystal's structure and ground state.", "The ground state's Fermi level lies less than 0.1 eV below a gap of about 1.9 eV, with 1 hole between them for every 15 atoms."]}, "run_times": {"this_property": ["Our DFT code, r²SCAN single point with Bader charges (15 atoms, 525 k-points, spin-polarised): 45 s on 16 vCPUs (Intel Xeon)."]}}